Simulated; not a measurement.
{"formula": "PrFe4P12", "space_group": "Im-3", "property": "Bader charges", "method": {"name": "r²SCAN, with Bader's analysis of the density", "program": "our DFT code", "known_error": "In our tests on ten compounds of lanthanides with 4f in the core, our DFT code's charge on the lanthanide was 0.03 to 0.08 e higher than VASP's, and no other element's differed by more."}, "notes": ["A Bader charge is not an oxidation state: in a salt it's usually smaller, and in an alloy it also counts how the atoms share the space.", "Our own script averages the atoms' charges, and gives any maximum of the density on a bond between two like atoms of a non-metal or metalloid to those atoms.", "Electrons between the atoms, as in an electride, count as an atom's unless the density has a maximum there.", "The remaining notes are on the crystal's structure and ground state.", "Pr is calculated as trivalent, with its 4f electrons held in the core, so their moment and levels are left out. Its PAW file is pslibrary's, regenerated with an added f projector that was set by agreement with VASP.", "r²SCAN puts the magnetic metals Cr, Fe and Co too low in energy beside many of their compounds, so one that has been made can seem unstable, most of all where that element is among its competing phases."], "values": {"mean_charges_e": {"Pr": 1.71, "Fe": 0.28, "P": -0.24}, "mean_basin_volumes_Å3": {"Pr": 17.0, "Fe": 10.1, "P": 15.0}}, "structure": {"cell": {"a": 7.798}, "sites": [["Pr", "2a", 0, 0, 0], ["Fe", "8c", 0.25, 0.25, 0.25], ["P", "24g", 0, 0.1511, 0.3536]], "relaxed_in": "r²SCAN", "starting_structure": "a measured one from the Crystallography Open Database"}, "ground_state": {"method": "r²SCAN", "program": "our DFT code", "energy_above_hull_meV_per_atom": 16, "magnetic_order_without_4f_moments": "none"}, "run_times": {"this_property": ["Our DFT code, r²SCAN single point with Bader charges (17 atoms, 8×8×8 k-mesh): 56 s on 4 vCPUs (AMD EPYC)."]}}